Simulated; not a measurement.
{"formula": "Tl2TcBrCl6", "space_group": "P1", "property": "relaxed structure and formation energy", "method": {"name": "r²SCAN+rVV10", "program": "our DFT code"}, "notes": ["A learned potential took the relaxation's first steps, and DFT finished it. No distortion of lower symmetry was looked for, except any that an order of spins or orbitals brings, so the crystal may be unstable against one.", "The values with spin–orbit coupling rest on a further run, with no atom moved and the spins started along c. All the others leave it out. In our tests on six compounds, our DFT code and VASP differed by 0.01 eV per atom on average in the coupling's effect on the formation energy.", "The hull is built from a list of measured and predicted phases of these elements, in the same method. Most of those were relaxed by a learned potential and then loosely by DFT, which in a few left the potential's cell as it was.", "In our tests the cohesive energies of 22 transition metals missed by 0.4 eV per atom on average, and a compound carries its elements' errors in proportion.", "Without spin–orbit coupling, which lowers free atoms of Tl, Pb, Bi and Po, the cohesive energy is too high.", "The density takes Tc's mass number as 98.", "A label such as Tl1 counts that element's sites, in the structure's order.", "The formation energy is relative to hcp Tl, hcp Tc, solid Br₂ and Cl₂ molecules.", "Our list of phases has no other structure of this formula, so none was compared.", "Technetium has no stable isotope, so this crystal is radioactive.", "Without a U, the gap in r²SCAN+rVV10 of a compound with moments on an open d shell can be several times too narrow.", "r²SCAN+rVV10 can choose the wrong magnetic order, or give one to a crystal that really has none."], "caution": "Some of these results are doubtful; see the notes after them.", "structure": {"cell": {"a": 6.586, "b": 6.787, "c": 8.603, "alpha": 90.8, "beta": 112.38, "gamma": 119.17}, "sites": [["Tl", "1a", 0, 0, 0], ["Tl", "1a", 0.0653, 0.5856, 0.6211], ["Tc", "1a", 0.3019, 0.1957, 0.4964], ["Br", "1a", 0.2783, 0.6964, 0.9803], ["Cl", "1a", 0.082, 0.1711, 0.664], ["Cl", "1a", 0.0936, 0.3558, 0.3103], ["Cl", "1a", 0.5204, 0.0499, 0.6942], ["Cl", "1a", 0.5285, 0.2147, 0.3382], ["Cl", "1a", 0.6328, 0.5807, 0.6589], ["Cl", "1a", 0.9628, 0.8158, 0.335]], "relaxed_in": "r²SCAN+rVV10", "before_relaxation": {"source": "a calculated one from the Alexandria database", "space_group": "P1", "cell": {"a": 6.975, "b": 7.037, "c": 8.841, "alpha": 91.69, "beta": 109.81, "gamma": 119.17}, "sites": [["Tl", "1a", 0, 0, 0], ["Tl", "1a", 0.0165, 0.5936, 0.597], ["Tc", "1a", 0.2776, 0.219, 0.4958], ["Br", "1a", 0.2181, 0.7211, 0.9526], ["Cl", "1a", 0.0826, 0.2134, 0.6703], ["Cl", "1a", 0.1059, 0.3982, 0.3332], ["Cl", "1a", 0.4526, 0.0441, 0.661], ["Cl", "1a", 0.4804, 0.2287, 0.3274], ["Cl", "1a", 0.609, 0.577, 0.6558], ["Cl", "1a", 0.9418, 0.8642, 0.337]]}}, "values": {"formation_energy_eV_per_atom": -0.994, "energy_above_hull_meV_per_atom": 118, "cohesive_energy_eV_per_atom": 3.07, "band_gap_eV": 0.56, "gap_is_direct": false, "least_direct_gap_eV": 0.96, "density_g_per_cm3": 4.41, "volume_Å3_per_atom": 30.08, "magnetic_order": "ferromagnetic", "kind_of_order_is_decided_in_this_method": true, "net_moment_μB_per_formula_unit": 2.0, "formation_energy_with_spin_orbit_eV_per_atom": -0.962, "band_gap_with_spin_orbit_eV": 0.54, "dimensions_of_bonding": 3, "is_polar": true, "nearest_neighbours_Å": {"Tc–Cl": 2.34, "Tl–Br": 2.77, "Tl–Cl": 2.89}, "neighbours": {"Tl1": "6 Cl at 3.15 to 3.43 Å and 1 Br at 3.40 Å", "Tl2": "1 Br at 2.77 Å and 6 Cl at 2.89 to 3.19 Å [1 more Cl at 3.64 Å]", "Tc": "6 Cl (3 at 2.34, 1 at 2.35 and 2 at 2.36 Å) [TcCl₆ octahedron]", "Br": "2 Tl at 2.77 and 3.40 Å (95° apart)", "Cl1 and Cl3": "1 Tc at 2.35 to 2.36 Å and 2 Tl (1 at 2.89 to 2.93 and 1 at 3.27 to 3.43 Å)", "Cl2, Cl4, Cl5 and Cl6": "1 Tc at 2.34 to 2.36 Å and 2 Tl at 2.97 to 3.23 Å"}, "shortest_distances_of_other_pairs_Å": {"Tl–Tc": 3.84}, "lowest_mixture_of_other_formulas": [{"formula": "Tl2TcCl6", "space_group": "Fm-3m", "share_of_atoms": 0.9, "formation_energy_eV_per_atom": -1.236, "structure_is_from": "Alexandria"}, {"formula": "Br2", "share_of_atoms": 0.1}], "energy_above_that_mixture_meV_per_atom": 118}, "notes_on_the_results": {"notes": ["The crystal's relaxation moved far from the starting structure.", "Through its 1 Br and 6 Cl, Tl1 shares a face with 1 Tc, an edge with 1 Tl, and corners with 5 Tl and 3 Tc. Through its 1 Br and 6 Cl, Tl2 shares edges with 1 Tl and 3 Tc, and corners with 5 Tl. Through its 6 Cl, Tc shares a face with 1 Tl, edges with 3 Tl, and corners with 3 Tl.", "The band gap runs from the top of the valence bands at a point near k = (−0.17, 0.56, 0.1) in the minority spin to the bottom of the conduction bands at a point near k = (0.02, −0.31, 0.16) in the other. The least direct gap within one spin lies at the zone-boundary point k = (0.5, −0.5, 0). Here k is in the reciprocal axes of the conventional cell."], "on_the_method": {"known_error": "On compounds with a large volume per atom in our tests, it missed measured formation enthalpies by 0.06 eV per atom and volumes by 1.7% on average. Its competing phases and elements may have used any of our builds. Put on one zero, their energies agreed within 0.13 meV per atom in nine of ten, but about one magnetic run in fifty ended in another state."}}, "run_times": {"relaxation_and_ground_state": ["The learned potential PET-MAD, first guess at the structure, which DFT may not use (10 atoms): 10 s on 4 vCPUs (Intel Xeon).", "Our DFT code, r²SCAN+rVV10 single point, 20 runs (spin-polarised): from 8 s (10 atoms, 48 k-points, light settings) to 37 s (40 atoms, 16 k-points, light settings) on 16 vCPUs (Intel Xeon), summing to 5.5 min.", "Our DFT code, r²SCAN+rVV10 single point (10 atoms, 48 k-points, light settings): 19 s on 4 vCPUs (Intel Xeon).", "Our DFT code, r²SCAN+rVV10 relaxation, 5 runs (spin-polarised): from 35 s (10 atoms, 80 k-points, 2 steps) to 4.0 min (40 atoms, 36 k-points, 8 steps) on 16 vCPUs (Intel Xeon), summing to 8.9 min.", "Our DFT code, r²SCAN+rVV10 single point with band energies, 4 runs (10 atoms, spin-polarised): from 20 s (48 k-points, bands at 22 k-points) to 62 s (144 k-points, bands at 253 k-points) on 16 vCPUs (Intel Xeon), summing to 2.8 min.", "Our DFT code, r²SCAN+rVV10+SOC single point with band energies (10 atoms, 48 k-points, bands at 22 k-points): 42 s on 16 vCPUs (Intel Xeon).", "Together these used 4.8 vCPU-hours."]}}